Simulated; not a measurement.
{"formula": "Sc0.625Bi0.375VO4", "space_group": "I4_1/amd", "property": "random alloy", "of": {"alloy": "Sc1-xBixVO4", "x": 0.375}, "method": {"name": "r²SCAN on a special quasirandom cell of 96 atoms, at 0 K and without the entropy of mixing; the gap is HSE06's without spin–orbit coupling, self-consistent on one k-point, plus what a dense mesh adds in the end members, and with degenerate band edges averaged", "program": "The DFT code, and icet 4.0 for the arrangement", "known_error": "In our tests on 25 oxides of early transition metals to which it gave 2 to 4 eV, HSE06 missed the measured gap, mostly an edge of absorption, by 0.4 eV on average, and was usually too wide."}, "notes": ["The gap with spin–orbit coupling is HSE06's, less the 0.02 eV that the coupling takes from the end members' gaps in r²SCAN, in proportion.", "In our tests two codes' mixing energies differed by up to 1.3 meV per atom, which here would be 0.03 eV in the interaction parameter.", "The distances are means over each shared site's 8 nearest atoms.", "Our list of phases has no other structure of this formula, so none was compared.", "Coordinates of k are in the reciprocal axes of the conventional cell."], "caution": "Some of these results are doubtful; see the notes after them.", "values": {"band_gap_eV": 3.71, "band_gap_with_spin_orbit_eV": 3.69, "gap_type": null, "bowing_at_this_x_eV": null, "end_members_gaps_in_this_structure_eV": {"ScVO4": 4.16, "BiVO4": 3.75}, "mixing_energy_meV_per_atom": 20.2, "interaction_parameter_eV_per_shared_site": 0.518, "formation_energy_eV_per_atom": -2.734, "density_g_per_cm3": 4.83, "volume_Å3_per_atom": 12.68, "volume_above_vegards_law_percent": 0.2, "mean_nearest_neighbour_distances_Å": {"Sc–O": 2.28, "Bi–O": 2.41}}, "structure": {"origin_choice": 2, "cell": {"a": 6.98, "c": 6.246}, "sites": [[{"Sc": 0.625, "Bi": 0.375}, "4a", 0, 0.75, 0.125], ["V", "4b", 0, 0.25, 0.375], ["O", "16h", 0, 0.0618, 0.2007]], "relaxed_in": "r²SCAN", "starting_structure": "one between the relaxed ScVO4 and BiVO4, both begun in the structure of ScVO4, which is a measured one from the Crystallography Open Database"}, "ground_state": {"method": "r²SCAN", "program": "dft", "energy_above_hull_meV_per_atom": 20}, "notes_on_the_results": {"notes": ["The valence top has only 3% of its weight near k = (0, 0, 0.67), unlike an end member's, so the gap counts as neither direct nor indirect. It may be narrower in a larger cell.", "The bowing has no value, since a band edge is unlike the end members'. Taken as they stand, the gaps would give 3.18 eV.", "That figure is of the gap from near k = (0, 0, 0.67) to Γ, which is 4.59 eV in ScVO4 and 4.23 in BiVO4.", "The structure is the supercell's average, in ScVO4's symmetry, and the atoms lie up to 0.23 Å from its sites. A learned potential took the relaxation's first steps, and DFT finished it.", "The formation energy is relative to rhombohedral Bi, hcp Sc (ferromagnetic in r²SCAN, unlike the real metal; the moments lower it by about 40 meV per atom), bcc V and O₂ molecules."]}, "run_times": {"this_property": ["r²SCAN single point, 7 runs (12 atoms): from 6 s (4×4×4 k-mesh, spin-polarised) to 9 s (256 k-points) on 4 vCPUs, summing to 49 s.", "r²SCAN relaxation, 4 runs (12 atoms): from 6 s (4×4×4 k-mesh, 2 steps) to 10 s (72 k-points, 7 steps) on 4 vCPUs, summing to 36 s.", "r²SCAN relaxation (96 atoms, 2×2×2 k-mesh, 5 steps): 88 s on 16 vCPUs (AMD EPYC).", "r²SCAN single point with band energies, 7 runs (12 atoms): from 5 s (2×2×2 k-mesh, bands at 2 k-points) to 10 s (4×4×4 k-mesh, bands at 61 k-points) on 4 vCPUs, summing to 52 s.", "r²SCAN single point with band energies (96 atoms, 1 k-point, bands at 2 k-points): 20 s on 16 vCPUs (AMD EPYC).", "The learned potential PET-OMat, first guess at the structure, which DFT may not use (12 atoms): 17 s on 4 vCPUs (AMD EPYC).", "The learned potential PET-MAD, relaxations of the shaken end members, with the choice of their supercell (96 atoms): 62 s on 4 vCPUs (AMD EPYC).", "HSE06 single point with band energies, 4 runs (12 atoms, bands at 2 k-points): from 11 s (32 k-points) to 41 s (4×4×4 k-mesh) on 16 vCPUs (AMD EPYC), summing to 1.8 min.", "icet and the learned potential PET-MAD, search for a special quasirandom structure, and its relaxation to start DFT from (96 atoms): 55 s on 4 vCPUs (Intel Xeon).", "r²SCAN+SOC single point with band energies, 2 runs (12 atoms, 2×2×2 k-mesh, bands at 2 k-points): 7 to 8 s each on 4 vCPUs (AMD EPYC).", "HSE06 single point with unfolded bands (96 atoms, 1 k-point, bands at 2 k-points): 17 min on 16 vCPUs (AMD EPYC).", "Together these used 5.8 vCPU-hours.", "Its runs, timed or not, include those on its pure end members."]}}